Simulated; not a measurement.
{"formula": "Rb2(HTe)(SeH)", "space_group": "Pm", "property": "spin–orbit splittings at the band edges", "method": {"name": "r²SCAN with spin–orbit coupling", "program": "dft", "known_error": "In our tests on 11 semiconductors with no atom heavier than tellurium, r²SCAN's split-off energies were typically 5% under the measured ones (in Carrier and Wei, arXiv:cond-mat/0403409), while its gaps are usually too narrow, and its spin splittings have had only one test against measurement (Sakano et al., arXiv:1205.3005)."}, "notes": ["The bands, and so the gap, were made self-consistent with spin–orbit coupling, with no atom moved.", "The remaining notes are on the crystal's structure and ground state.", "The gap in r²SCAN+rVV10 is typically 20 to 30% too narrow, by our tests.", "With spin–orbit coupling a gap in r²SCAN+rVV10 is usually too narrow, so it needn't be nearer the real one than the gap without."], "values": {"r²SCAN_gap_without_the_coupling_eV": 3.06, "r²SCAN_gap_with_the_coupling_eV": 2.86, "valence_top_at": "Γ", "conduction_bottom_at": "Γ", "valence_spin_splitting_meV": 0, "valence_spin_splitting_coefficient_α_eV_Å": "under 0.05", "conduction_spin_splitting_meV": 6, "conduction_spin_splitting_coefficient_α_eV_Å": 0.22}, "structure": {"cell": {"a": 4.759, "b": 5.523, "c": 7.292, "beta": 103.93}, "sites": [["Rb", "1a", 0, 0, 0], ["Rb", "1b", 0.5075, 0.5, 0.5025], ["H", "1a", 0.692, 0, 0.3435], ["H", "1b", 0.7689, 0.5, 0.1359], ["Te", "1a", 1.0095, 0, 0.5026], ["Se", "1b", 0.4901, 0.5, 0.9943]], "relaxed_in": "r²SCAN+rVV10", "starting_structure": "a calculated one from the Open Quantum Materials Database"}, "ground_state": {"method": "r²SCAN+rVV10", "program": "dft", "energy_above_hull_meV_per_atom": 43, "magnetic_order": "none"}, "notes_on_the_results": {"notes": ["Without the coupling, neither edge is a threefold level that lies clear of the other bands, so no split-off energy is given.", "Spins at the valence edge: the band's two branches lie within 1 meV of each other. Near Γ they have no splitting that is linear in k, or one with a coefficient under 0.05 eV Å. The fit gives about 0.011, which is too small to be resolved here.", "Spins at the conduction edge: the band's two branches lie 5.5 meV apart. The edge lies 0.018 Å⁻¹ from Γ, where time reversal makes them meet, and under 1 meV lower than the band there. Near Γ they part by 2αk, with a linear coefficient α of 0.22 eV Å roughly along [3 0 −2], 0.14 along [0 1 0], and next to nothing at right angles to both. The edge's offset is partly in a direction with less splitting, and parts the levels only as 0.012 Å⁻¹ would at the largest α. The spins circle round the point at right angles to k, in Rashba's pattern. Their component along any one axis makes up at most 71% of their squared length, with each direction of k weighted by its splitting squared. Rashba's pattern makes up 95% of the spins' squared length, with the same weights."]}, "run_times": {"this_property": ["r²SCAN single point, 2 runs (6 atoms): 4 s (48 k-points) and 7 s (216 k-points) on 4 vCPUs (AMD EPYC).", "r²SCAN single point with band energies, 2 runs (6 atoms, 48 k-points): 5 s (bands at 5 k-points) and 7 s (bands at 134 k-points) on 4 vCPUs (AMD EPYC).", "r²SCAN+SOC single point with band energies (6 atoms, 48 k-points, with a search for the band edges over many further k-points): 25 s on 16 vCPUs (Intel Xeon).", "Together these used 8.2 vCPU-minutes."]}}